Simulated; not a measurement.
{"formula": "MoS2", "space_group": "P-3m1", "property": "lattice thermal conductivity", "of": {"temperature_K": 300}, "method": {"name": "harmonic phonons by finite displacements in r²SCAN+rVV10", "program": "Our DFT code for the forces and phonopy 4.13 for the interpolation, with our own scripts for the force constants and sums", "known_error": "In our tests of r²SCAN, 11 of 136 crystals with a measured structure had an imaginary mode, and in 7 crystals whose lowest mode was at 20i to 73i cm⁻¹, VASP's lay within 9 cm⁻¹ of it."}, "notes": ["The electrons are smeared by 0.15 eV, which weakens any anomaly that comes from the Fermi surface.", "In a metal an imaginary mode can depend on the functional: in our test on a compound without moments, one of about 70i cm⁻¹ in r²SCAN was a real 75 in PBEsol.", "The k-points can move a metal's low modes far: in our tests a denser mesh raised one by half in one metal, and made a large imaginary one real in another."], "caution": "Some of these results are doubtful; see the notes after them.", "structure": {"cell": {"a": 3.219, "c": 5.971}, "sites": [["Mo", "1a", 0, 0, 0], ["S", "2d", "1/3", "2/3", 0.259]], "relaxed_in": "r²SCAN+rVV10", "starting_structure": "a calculated one from the Open Quantum Materials Database"}, "values": {"conductivity_W_per_m_K": null}, "ground_state": {"method": "r²SCAN+rVV10", "program": "our DFT code", "energy_above_hull_meV_per_atom": 293, "magnetic_order": "none"}, "notes_on_the_results": {"notes": ["No conductivity was calculated, since the Boltzmann equation needs every phonon to be real.", "The imaginary modes weren't calculated again with more k-points, although too few can make one where the bands are steep.", "There are imaginary modes at 4 of the 8 wavevectors that were calculated. The lowest calculated mode is 260i cm⁻¹ at M. It has 89% of its kinetic energy on Mo and 11% on S, and moves the atoms mostly perpendicular to c. Mo moves furthest. So the crystal, as calculated, would distort at 0 K.", "The remaining notes are on the crystal's structure and ground state.", "The crystal lies 293 meV per atom above another structure of this formula, a measured one (COD 1531960) in space group P6_3/mmc."]}, "run_times": {"this_property": ["Our DFT code, r²SCAN+rVV10 single point, 24 runs: from 13 s (3 atoms, 2,592 k-points) to 71 s (18 atoms, 432 k-points) on 16 vCPUs (AMD EPYC), summing to 13 min.", "phonopy, phonon spectrum and thermal properties from given force constants (3 atoms): 1 s on 4 vCPUs (Intel Xeon).", "phonopy, phonon density of states from given force constants (3 atoms): 1 s on 4 vCPUs (Intel Xeon).", "Together these used 3.5 vCPU-hours."]}}